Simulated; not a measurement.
{"formula": "Rb3PO4", "space_group": "Pnma", "property": "refractive index and optical absorption", "method": {"name": "r²SCAN by independent particles, moved to HSE06's gap, without excitons, local fields, phonons or spin–orbit coupling", "program": "dft", "known_error": "In our tests on 54 crystals with direct gaps over 1.2 eV, it missed the refractive index measured below the gap by 3% on average, while Abbe numbers were about a quarter too high, and absorption near the edge was often only half the measured."}, "notes": ["The remaining notes are on the crystal's structure and ground state.", "The gap in r²SCAN is typically 20 to 30% too narrow, by our tests."], "values": {"refractive_index_at_long_wavelengths": 1.57, "electronic_permittivity": 2.46, "refractive_index_at_589_nm": 1.58, "birefringence_at_long_wavelengths": 0.004, "birefringence_at_589_nm": 0.004, "abbe_number": 68, "onset_of_direct_absorption_at_1_per_μm_eV": 6.36, "onset_above_band_gap_eV": 0.93, "onset_of_direct_absorption_at_10_per_μm_eV": 7.01, "direct_absorption_at_589_nm_per_μm": 0, "efficiency_of_an_ideal_solar_cell_0.5_μm_thick_by_direct_absorption_percent": 0.0}, "structure": {"cell": {"a": 11.674, "b": 8.439, "c": 6.188}, "sites": [["Rb", "4c", 0.0716, 0.25, 0.1369], ["Rb", "8d", 0.1438, 0.0076, 0.6913], ["P", "4c", 0.3856, 0.25, 0.7805], ["O", "4c", 0.2722, 0.25, 0.9119], ["O", "4c", 0.4875, 0.25, 0.9427], ["O", "8d", 0.1084, 0.5988, 0.1385]], "relaxed_in": "r²SCAN", "starting_structure": "a calculated one from the Materials Project"}, "ground_state": {"method": "r²SCAN", "program": "dft", "energy_above_hull_meV_per_atom": 0, "magnetic_order": "none"}, "notes_on_the_results": {"notes": ["Every transition is moved up by 1.01 eV, which makes the least direct gap 5.43 eV, as in HSE06. That is also its band gap.", "The transition across r²SCAN's least direct gap, at Γ, is forbidden or nearly so: its Kane energy 2|p|²/m is under 0.01 eV. The first transition at that point whose mean Kane energy is 1 eV or more lies 1.45 eV higher.", "Direct absorption that is under 1 per μm, but can still matter in a thick piece, begins at the least direct gap of 5.43 eV.", "Some polarisation reaches 1 per μm at 6.30 eV, and at 6.43 eV all of them do, a spread of 0.13 eV. By axis, it is first reached at 6.43 eV along a, 6.30 eV along b and 6.37 eV along c.", "Up to 12 eV, the mean ε₂, smoothed, has peaks of 1.4 at 8.8 eV and 2.4 at 10.2 eV.", "The onsets share the error of HSE06's gap. In our tests on crystals other than halides to which it gave 4 to 6 eV, HSE06 missed 14 measured band gaps by 0.4 eV on average, nearly always too narrow, and 28 edges of absorption by as much, either way."]}, "run_times": {"this_property": ["HSE06 single point with band energies (32 atoms, 12 k-points, bands at 7 k-points): 46 s on 16 vCPUs (AMD EPYC).", "r²SCAN single point with independent-particle optics, 2 runs (32 atoms, 36 k-points): 60 s (1 k-point for the optics, 63 empty bands) and 15 min (119 empty bands) on 4 vCPUs (AMD EPYC).", "Together these used 77 vCPU-minutes."]}}